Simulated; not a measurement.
{"formula": "LaAsO4", "space_group": "I4_1/a", "property": "Seebeck coefficient against doping and temperature", "of": {"carriers": "electrons"}, "method": {"name": "Boltzmann equation at a constant relaxation time, on HSE06's bands with spin–orbit coupling, as our own script fitted them to its levels and r²SCAN's", "program": "The DFT code and BoltzTraP2 26.3.1"}, "notes": ["BoltzTraP2 interpolated the bands from 195 k-points that symmetry leaves distinct, and misses further points near the edges by about 2 meV.", "Each mass is that of one parabolic band with as many electrons and the same conductivity or Seebeck coefficient.", "The values without an axis are for grains of all orientations side by side.", "While one sign of carrier conducts, the coefficient depends on how the relaxation time changes with energy, and not on its length. The second set of values has scattering in proportion to the density of states, which in doped crystals missed measurements by more, nearly always falling short, and sometimes had the wrong sign.", "Doping only moves the Fermi level in the static crystal's bands, which is crude at 10²¹ per cm³. Phonon drag and polarons are left out, and whether the crystal can be so doped or so heated isn't calculated.", "The remaining notes are on the crystal's structure and ground state.", "A real form can lie above another if it is made at high pressure or temperature. DFT can also misrank two forms, as r²SCAN puts rutile above anatase, and hcp Co above bcc.", "The gap in r²SCAN is typically 20 to 30% too narrow, by our tests."], "caution": "Some of these results are doubtful; see the notes after them.", "values": {"net_doping_per_cm3": [1e+18, 1e+19, 1e+20, 1e+21], "seebeck_coefficient_microvolt_per_K": {"300 K": [-488, -305, -195, -107], "600 K": [-705, -508, -323, -160], "900 K": [-768, -570, -374, -186]}, "seebeck_coefficient_with_scattering_by_density_of_states_microvolt_per_K": {"300 K": [-371, -181, -18, -37], "600 K": [-523, -326, -142, -56], "900 K": [-618, -420, -230, -95]}, "seebeck_coefficient_by_axis_microvolt_per_K": {"a": {"300 K": [-501, -319, -210, -111], "600 K": [-718, -521, -334, -165], "900 K": [-775, -577, -381, -189]}, "c": {"300 K": [-458, -272, -151, -86], "600 K": [-658, -462, -281, -138], "900 K": [-737, -540, -345, -168]}}, "conductivity_over_relaxation_time_1e18_per_ohm_m_s": {"300 K": [0.044, 0.43, 3.4, 24], "600 K": [0.028, 0.28, 2.6, 23], "900 K": [0.023, 0.23, 2.3, 21]}, "conductivity_over_relaxation_time_by_axis_1e18_per_ohm_m_s": {"a": {"300 K": [0.045, 0.44, 3.7, 30], "600 K": [0.033, 0.32, 3.2, 29], "900 K": [0.028, 0.28, 2.8, 27]}, "c": {"300 K": [0.042, 0.39, 2.6, 13], "600 K": [0.018, 0.18, 1.6, 12], "900 K": [0.013, 0.13, 1.2, 10]}}, "fermi_level_above_the_conduction_band_bottom_eV": {"300 K": [-0.07, 0.0, 0.07, 0.17], "600 K": [-0.24, -0.12, 0.0, 0.15], "900 K": [-0.45, -0.27, -0.09, 0.11]}, "conductivity_mass_in_electron_masses": {"300 K": [0.64, 0.66, 0.84, 1.2], "600 K": [1.0, 1.0, 1.1, 1.2], "900 K": [1.2, 1.2, 1.2, 1.3]}, "seebeck_mass_in_electron_masses": {"300 K": [0.96, 1.1, 2.0, 3.9], "600 K": [2.6, 2.6, 2.8, 3.4], "900 K": [2.8, 2.8, 2.8, 2.8]}, "highest_power_factor_over_relaxation_time_1e10_W_per_m_K2_s": {"300 K": 28, "600 K": 59, "900 K": 73}, "doping_at_that_power_factor_per_cm3": {"300 K": 9e+20, "600 K": 1e+21, "900 K": 1e+21}, "seebeck_coefficient_at_that_power_factor_microvolt_per_K": {"300 K": -111, "600 K": -160, "900 K": -186}, "gap_of_these_bands_eV": 6.27}, "structure": {"origin_choice": 2, "cell": {"a": 5.189, "c": 11.881}, "sites": [["La", "4a", 0, 0.25, 0.125], ["As", "4b", 0, 0.25, 0.625], ["O", "16f", 0.129, 0.0061, 0.7014]], "relaxed_in": "r²SCAN", "starting_structure": "a calculated one from the Materials Project"}, "ground_state": {"method": "r²SCAN", "program": "dft", "energy_above_hull_meV_per_atom": 8, "magnetic_order": "none"}, "notes_on_the_results": {"notes": ["The bands are r²SCAN's, corrected by a fit to HSE06's own levels at 50 k-points. Near the edges the fit misses a point that is left out of it by about 7 meV, on average.", "The bands have a gap of 6.27 eV, against a gap of 4.94 eV in r²SCAN with spin–orbit coupling. HSE06 places f bands only roughly, so these results would be unreliable if the narrow f bands of La lay near a band edge, which this calculation doesn't tell.", "Within 0.3 eV of their bottom, the conduction bands have minima at Γ (one valley) and at a point near k = (0.14, 0.5, 0) (4 valleys, 0.10 eV higher). Here k is in the reciprocal axes of the conventional cell. Valleys with a barrier of under 15 meV between them count as one.", "The highest power factor is sought among the dopings of 10¹⁷ to 10²¹ per cm³ that give the coefficient the carriers' own sign, and leave the Fermi level within 0.5 eV of the gap. At 600 and 900 K it is still rising at one of those limits.", "The remaining notes are on the crystal's structure and ground state.", "The crystal lies 8 meV per atom above another structure of this formula, one from the Materials Project in space group P2_1/c."], "on_the_method": {"known_error": "In our only tests with gaps over 1 eV in r²SCAN, on three oxides and TiCoSb, whose gaps reach 2.2 eV, it fell short of all 14 measured coefficients, typically by a third."}}, "run_times": {"this_property": ["r²SCAN+SOC single point with band energies, 7 runs (12 atoms, 75 k-points): from 8 s (bands at 3 k-points) to 22 s (bands at 76 k-points) on 16 vCPUs (AMD EPYC), summing to 96 s.", "Gaussian-process model of a hybrid's correction to the bands, 4 runs: 1 to 2 s each on 4 vCPUs (Intel Xeon), summing to 7 s.", "HSE06+SOC single point with band energies, 3 runs (12 atoms, 32 k-points, light settings): from 92 s (bands at 12 k-points) to 2.2 min (bands at 18 k-points) on 16 vCPUs (AMD EPYC), summing to 5.7 min.", "BoltzTraP2, band interpolation and Boltzmann transport (12 atoms, 11 bands, 195 irreducible k-points): 6 s on 4 vCPUs (Intel Xeon).", "BoltzTraP2, band interpolation and search for valleys (12 atoms, 11 bands, 195 irreducible k-points): 3 s on 4 vCPUs (Intel Xeon).", "Together these used 2.0 vCPU-hours."]}}